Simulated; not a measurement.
{"formula": "Ga3Al2P3S3", "space_group": "Pmm2", "property": "electric field gradients and quadrupole couplings", "method": {"name": "r²SCAN", "program": "dft", "known_error": "In our tests on 74 crystals, 83 quadrupole couplings of various elements lay typically 10% from the measured ones, and within 25% four times in five, though small ones can be far off."}, "notes": ["The gradients are for atoms at rest. Vzz is the tensor's principal value of largest size. A coupling is the size of eQVzz/h, for the isotope's tabulated quadrupole moment Q (Stone, IAEA, INDC(NDS)-0833, 2021). A site's number counts its element's sites in the structure's order.", "The remaining notes are on the crystal's structure and ground state.", "The gap in r²SCAN is typically 20 to 30% too narrow, by our tests."], "values": {"sites": {"Ga1": {"Vzz_1e21_V_per_m2": 0.084, "asymmetry": 0.63, "isotope": "69Ga", "quadrupole_coupling_size_MHz": 0.347, "highest_NQR_line_MHz": 0.184}, "Ga2": {"Vzz_1e21_V_per_m2": 4.81, "asymmetry": 0.03, "isotope": "69Ga", "quadrupole_coupling_size_MHz": 19.9, "highest_NQR_line_MHz": 9.95}, "Al": {"Vzz_1e21_V_per_m2": -2.13, "asymmetry": 0.03, "Vzz_axis": "at 16° to its shortest bond (to S)", "isotope": "27Al", "quadrupole_coupling_size_MHz": 7.54, "highest_NQR_line_MHz": 2.26}, "P1": {"Vzz_1e21_V_per_m2": -0.57, "asymmetry": 0.21}, "P2": {"Vzz_1e21_V_per_m2": -2.22, "asymmetry": 0.3}, "S1": {"Vzz_1e21_V_per_m2": -9.11, "asymmetry": 0.63, "isotope": "33S", "quadrupole_coupling_size_MHz": 15.3, "highest_NQR_line_MHz": 8.13}, "S2": {"Vzz_1e21_V_per_m2": -9.31, "asymmetry": 0.21, "isotope": "33S", "quadrupole_coupling_size_MHz": 15.6, "highest_NQR_line_MHz": 7.86}}}, "structure": {"cell": {"a": 3.784, "b": 11.364, "c": 5.423}, "sites": [["Ga", "1a", 0, 0, 0], ["Ga", "2h", 0.5, 0.1678, 0.492], ["Al", "2g", 0, 0.344, 0.9824], ["P", "1c", 0.5, 0, 0.7445], ["P", "2g", 0, 0.1737, 0.2393], ["S", "1b", 0, 0.5, 0.2175], ["S", "2h", 0.5, 0.3362, 0.7348]], "relaxed_in": "r²SCAN", "starting_structure": "a calculated one, made by putting other elements into a structure from the Materials Project or the Crystallography Open Database and relaxing it with the learned potential PET-OMat"}, "ground_state": {"method": "r²SCAN", "program": "dft", "energy_above_hull_meV_per_atom": 37, "magnetic_order": "none"}, "notes_on_the_results": {"notes": ["Among the atoms of Al, Vzz lies along 2 different directions.", "By Löwdin's projections, Al's p orbital along the axis of Vzz holds 0.55 electrons, and the two across it 0.52 each on average. These counts move charge from anions to cations, so they compare only between sites with like neighbours, and to about 0.03 electron. In our tests an imbalance of under 0.2 electron followed the gradient poorly."]}, "run_times": {"this_property": ["r²SCAN single point with electric field gradients (11 atoms, 180 k-points): 19 s on 4 vCPUs (AMD EPYC).", "r²SCAN single point (11 atoms, 180 k-points): 26 s on 4 vCPUs (AMD EPYC).", "Together these used 3.0 vCPU-minutes."]}}